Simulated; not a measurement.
{"formula": "ScHf2Zn2", "space_group": "Cmcm", "property": "Bader charges", "method": {"name": "r²SCAN, with Bader's analysis of the density", "program": "our DFT code", "known_error": "In our tests on over 100 crystals, our DFT code's and VASP's mean charges of an element differed by 0.01 e in the median, and by about 0.3 e at most, in perchlorates, where our DFT code's match a calculation with all the electrons."}, "notes": ["Sites are numbered by element in the order of the structure's list, and are given only where an element's atoms differ by 0.05 e or more.", "A Bader charge is not an oxidation state: in a salt it's usually smaller, and in an alloy it also counts how the atoms share the space.", "Our own script averages the atoms' charges, and gives any maximum of the density on a bond between two like atoms of a non-metal or metalloid to those atoms.", "Electrons between the atoms, as in an electride, count as an atom's unless the density has a maximum there.", "The values leave out spin–orbit coupling."], "values": {"mean_charges_e": {"Sc": 1.4, "Hf": 0.5, "Zn": -1.2}, "charges_of_unlike_sites_e": {"Hf1": -0.09, "Hf2": 1.09, "Zn1": -1.31, "Zn2": -1.08}, "mean_basin_volumes_Å3": {"Sc": 12.4, "Hf": 20.1, "Zn": 21.0}}, "structure": {"cell": {"a": 3.253, "b": 24.604, "c": 4.728}, "sites": [["Sc", "4c", 0, 0.1498, 0.25], ["Hf", "4c", 0, 0.7671, 0.25], ["Hf", "4c", 0, 0.9551, 0.25], ["Zn", "4c", 0, 0.3642, 0.25], ["Zn", "4c", 0, 0.5525, 0.25]], "relaxed_in": "r²SCAN", "starting_structure": "a calculated one from the Alexandria database"}, "ground_state": {"method": "r²SCAN", "program": "our DFT code", "energy_above_hull_meV_per_atom": 60, "magnetic_order": "none"}, "run_times": {"this_property": ["Our DFT code, r²SCAN single point with Bader charges (10 atoms, 540 k-points): 55 s on 4 vCPUs (AMD EPYC)."]}}